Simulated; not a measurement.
{"formula": "NaAlP2S6", "space_group": "Fdd2", "property": "spin–orbit splittings at the band edges", "method": {"name": "r²SCAN with spin–orbit coupling", "program": "dft", "known_error": "In our tests on 11 semiconductors with no atom heavier than tellurium, r²SCAN's split-off energies were typically 5% under the measured ones (in Carrier and Wei, arXiv:cond-mat/0403409), while its gaps are usually too narrow, and its spin splittings have had only one test against measurement (Sakano et al., arXiv:1205.3005)."}, "notes": ["The bands, and so the gap, were made self-consistent with spin–orbit coupling, with no atom moved.", "Coordinates of k are in the reciprocal axes of the conventional cell.", "The remaining notes are on the crystal's structure and ground state.", "The gap in r²SCAN is typically 20 to 30% too narrow, by our tests."], "structure": {"cell": {"a": 8.198, "b": 11.026, "c": 20.862}, "sites": [["Na", "8a", 0, 0, 0], ["Al", "8a", 0, 0, 0.3361], ["P", "16b", 0.1102, 0.4409, 0.6758], ["S", "16b", 0.0038, 0.2786, 0.8487], ["S", "16b", 0.03, 0.2392, 0.5099], ["S", "16b", 0.034, 0.267, 0.668]], "relaxed_in": "r²SCAN", "starting_structure": "a calculated one from the Materials Project"}, "values": {"r²SCAN_gap_without_the_coupling_eV": 3.06, "r²SCAN_gap_with_the_coupling_eV": 3.05, "valence_top_at": "near k = (0.46, 0.25, 0)", "conduction_bottom_at": "Γ", "valence_spin_splitting_meV": 3, "conduction_spin_splitting_meV": 0, "conduction_spin_splitting_coefficient_α_eV_Å": "under 0.05"}, "ground_state": {"method": "r²SCAN", "program": "dft", "energy_above_hull_meV_per_atom": 0, "magnetic_order": "none"}, "notes_on_the_results": {"notes": ["Without the coupling, neither edge is a threefold level that lies clear of the other bands, so no split-off energy is given.", "Spins at the valence edge: the band's two branches lie 3.4 meV apart. The edge is a valley away from the k-points at which time reversal makes them meet, so it has no linear coefficient.", "Spins at the conduction edge: the band's two branches lie within 1 meV of each other. Near Γ they have no splitting that is linear in k, or one with a coefficient under 0.05 eV Å."]}, "run_times": {"this_property": ["r²SCAN+SOC single point with band energies (20 atoms, 24 k-points, with a search for the band edges over many further k-points): 89 s on 16 vCPUs (AMD EPYC)."]}}